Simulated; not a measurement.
{"formula": "La2PdPt3Sn4", "space_group": "P-4m2", "property": "plasma frequency and Fermi velocity", "method": {"name": "r²SCAN", "program": "The DFT code and BoltzTraP2 26.3.1", "known_error": "In our tests on 28 metals, its plasma frequencies missed the measured ones by 13% in the median and were mostly too high, most of all in the magnets Fe and FeSn, at 1.7 and 2.6 times the measured."}, "notes": ["BoltzTraP2 interpolated the bands from 228 irreducible k-points. The sums over the Fermi surface are at 300 K, without spin–orbit coupling. The plasma frequency is Drude's, unscreened. All electrons are taken to have one mean free path λ, which isn't calculated. Correlations that make electrons heavier are left out."], "values": {"plasma_frequency_eV": 4.24, "rms_fermi_velocity_1e5_m_per_s": 5.55, "resistivity_times_mean_free_path_1e-16_ohm_m2": 15.9, "lowest_plasma_frequency_eV": 2.71, "highest_plasma_frequency_eV": 4.83, "resistivity_times_mean_free_path_along_best_axis_1e-16_ohm_m2": 12.6, "resistivity_times_mean_free_path_along_worst_axis_1e-16_ohm_m2": 33.6}, "structure": {"cell": {"a": 4.63, "c": 10.603}, "sites": [["La", "2g", 0, 0.5, 0.245], ["Pd", "1a", 0, 0, 0], ["Pt", "1b", 0.5, 0.5, 0], ["Pt", "2g", 0, 0.5, 0.6275], ["Sn", "1c", 0.5, 0.5, 0.5], ["Sn", "1d", 0, 0, 0.5], ["Sn", "2g", 0, 0.5, 0.8748]], "relaxed_in": "r²SCAN", "starting_structure": "a calculated one from the Alexandria database"}, "ground_state": {"method": "r²SCAN", "program": "dft", "energy_above_hull_meV_per_atom": 2, "magnetic_order": "none"}, "notes_on_the_results": {"notes": ["The plasma frequency is 4.83 eV in the ab plane and 2.71 along c, with a root mean square of 4.24. On their own k-mesh, these sums have 0.51 states per eV and atom at the Fermi level.", "The resistivity times λ is 12.6 × 10⁻¹⁶ Ω m² in the ab plane and 33.6 along c, with a harmonic mean of 15.9."]}, "run_times": {"this_property": ["r²SCAN single point with band energies (10 atoms, 196 k-points, bands at 40 k-points): 30 s on 4 vCPUs (AMD EPYC).", "r²SCAN single point with band energies, 4 runs (10 atoms, 196 k-points): from 15 s (bands at 105 k-points) to 40 s (bands at 320 k-points) on 16 vCPUs (AMD EPYC), summing to 1.9 min.", "BoltzTraP2, band interpolation and Boltzmann transport, 3 runs (10 atoms): from 5 s (6 bands, 40 irreducible k-points) to 7 s (7 bands, 228 irreducible k-points) on 4 vCPUs (AMD EPYC), summing to 17 s.", "Together these used 33 vCPU-minutes."]}}